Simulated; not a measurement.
{"formula": "Ti4Fe", "space_group": "I4/mmm", "property": "orbital make-up of the electronic states", "method": {"name": "r²SCAN, with Löwdin's projections of the states", "program": "our DFT code", "known_error": "In our tests on 61 crystals, our DFT code and VASP agreed within 0.05 eV on a centre and 1 point on a share nine times in ten, but another choice of orbitals often changes a share by 10 to 60% of itself, and typically moves a centre by 0.1 eV, or by 0.3 for an early metal's d and 0.7 for a metal's p."}, "notes": ["Our DFT code projects the states on free atoms' orbitals, made orthogonal by Löwdin's method, and our own script averages over energy, so counts and shares are approximate.", "A shell's centre is the mean energy of the middle 80% of its filled states, over all its element's atoms, and its marks are the means around their 10% and 90% points. Its count includes its share of the bonds, so a formally empty shell has one too.", "Energies are from the Fermi level, and states are counted down to −12 eV, or −17 for Ti 3d. A shell may have gaps between its marks, so its centre is a mean and needn't be a level. Weight in a distant band can pull a mark far out, and the centre too.", "Densities of states are of both spins, and are converged to about 5%, except beside narrow peaks and in dips. Those at the Fermi level are averaged over about 0.1 eV, so beside a steep edge they take in its tail.", "The rest of the states lies in shells that aren't named, such as most elements' outer s, or in no orbital, as between the atoms. Most metals' empty p shells aren't projected on, so their neighbours' counts and shares take in part of that weight.", "The remaining notes are on the crystal's structure and ground state.", "Another structure of this formula, one from Alexandria in space group I4/m, lies 19 meV per atom below the crystal.", "r²SCAN puts the magnetic metals Cr, Fe and Co too low in energy beside many of their compounds, so one that has been made can seem unstable, most of all where that element is among its competing phases."], "caution": "The crystal's structure or ground state is in some doubt; see the notes after the results.", "structure": {"cell": {"a": 2.967, "c": 17.517}, "sites": [["Ti", "4e", 0, 0, 0.1921], ["Ti", "4e", 0, 0, 0.4168], ["Fe", "2a", 0, 0, 0]], "relaxed_in": "r²SCAN", "starting_structure": "a calculated one from the Alexandria database"}, "values": {"filled_shells": {"Ti 3d": {"electrons_per_atom": 3.0, "centre_eV": -1.4, "lower_mark_eV": -3.0, "upper_mark_eV": -0.3}, "Fe 3d": {"electrons_per_atom": 7.0, "centre_eV": -1.9, "lower_mark_eV": -3.0, "upper_mark_eV": -0.9}}, "states_at_the_fermi_level_per_eV_per_atom": 0.86, "mean_states_per_eV_per_atom_in_ranges_from_the_fermi_level": {"−1.5 to 0 eV": 1.32, "−0.3 to 0 eV": 0.91, "0 to 0.3 eV": 0.89, "0 to 1.5 eV": 1.26}, "shares_at_the_fermi_level_percent": {"Ti 3d": 76, "Fe 3d": 8, "the rest": 16}, "states_at_the_fermi_level_per_eV_per_atom_of_its_element": {"Ti 3d": 0.81, "Fe 3d": 0.34}}, "ground_state": {"method": "r²SCAN", "program": "our DFT code", "energy_above_hull_meV_per_atom": 61, "magnetic_order": "antiferromagnetic", "kind_of_order_is_decided_in_this_method": false}, "notes_on_the_results": {"notes": ["Within 1.5 eV of the Fermi level the density of states, per eV and atom and averaged over about 0.1 eV, is highest (2.18) at +1.40 eV. Within 1.5 eV of the Fermi level it is lowest (0.83) at −0.10 eV.", "The remaining notes are on the crystal's structure and ground state.", "The magnetic order is undecided, since the lowest states are too close to rank with confidence. DFT often gives a metal weak moments that the real one lacks, so this one's may not be real."]}, "run_times": {"this_property": ["Our DFT code, r²SCAN single point with density of states (10 atoms, 9×9×9 k-mesh, 16×16×16 k-mesh for the density of states, spin-polarised): 97 s on 16 vCPUs (Intel Xeon)."]}}